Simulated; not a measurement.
{"material": "amorphous Ti₅₂La₃₆Al₁₂ oxide", "nominal_atomic_percent": {"Al": 4.35, "La": 13.04, "O": 63.77, "Ti": 18.84}, "how_its_cells_were_made": "The learned potential PET-MAD-S 1.6 cooled 6 melts of about 101 atoms (starting temperature 3400 to 3900 K) at 75 to 86 K/ps, with its pressure corrected to DFT's, to 45% of their starting temperature, and then to 300 K in a few ps. VASP, in r²SCAN+rVV10 without spin, then relaxed each glass's atoms and volume at 0 K. Springs kept the hot anions from pairing. So fast a quench leaves more disorder than a real glass has, and the composition may really crystallise or unmix.", "cell": "Number 4 of 6. One cell's values scatter about the glass's.", "atoms_in_the_cell": {"Al": 5, "La": 13, "O": 65, "Ti": 19}, "structure": {"method": "A learned potential's quench, last relaxed in r²SCAN+rVV10 by our DFT code.", "cubic_cell_side_angstrom": 10.853, "positions_angstrom": {"Al": [[5.17, 8.7, 8.17], [6.69, 9.58, 1.33], [1.01, 6.14, 8.53], [2.65, 8.37, 9.18], [3.92, 5.86, 7.78]], "La": [[2.34, 10.29, 1.21], [2.67, 3.61, 10.22], [9.96, 8.19, 10.27], [9.58, 4.11, 8.56], [6.07, 4.77, 2.02], [9.48, 3.58, 4.32], [1.98, 3.16, 6.63], [6.22, 2.91, 6.31], [1.35, 6.84, 4.93], [4.02, 10.57, 5.82], [7.79, 9.87, 5.49], [7.45, 0.1, 9.03], [2.3, 2.79, 2.92]], "O": [[7.04, 7.77, 1.1], [4.1, 4.31, 2.95], [2.42, 7.63, 2.71], [6.16, 2.15, 8.73], [2.99, 5.61, 6.34], [0.91, 0.12, 7.55], [8.59, 4.47, 1.9], [7.74, 3.61, 10.24], [10.16, 10.73, 5.63], [7.2, 10.49, 2.75], [5.24, 7.0, 7.44], [0.16, 5.9, 6.91], [1.9, 4.5, 4.5], [1.53, 9.23, 5.54], [1.73, 5.14, 1.01], [4.39, 6.36, 0.91], [0.14, 3.96, 2.56], [9.43, 9.74, 8.07], [4.33, 4.27, 8.44], [5.58, 8.77, 4.66], [3.22, 9.93, 3.64], [8.98, 8.79, 3.39], [6.11, 10.83, 0.15], [8.84, 6.58, 8.25], [9.57, 1.54, 9.07], [10.46, 2.67, 6.61], [9.38, 1.33, 1.11], [2.74, 6.54, 8.9], [4.23, 6.76, 4.24], [4.92, 8.98, 1.69], [6.08, 0.87, 4.89], [3.45, 1.35, 7.36], [6.81, 2.3, 1.6], [6.27, 5.87, 9.98], [7.47, 7.31, 6.25], [4.42, 8.37, 9.81], [6.8, 8.24, 9.18], [1.31, 4.36, 8.53], [6.05, 9.99, 7.31], [5.02, 3.49, 0.15], [10.27, 3.49, 0.03], [0.2, 10.4, 2.81], [3.49, 9.11, 7.62], [7.13, 3.22, 4.06], [4.04, 3.07, 5.33], [10.07, 8.14, 5.96], [2.43, 10.02, 9.78], [9.79, 6.2, 4.28], [9.97, 6.77, 1.54], [3.72, 1.34, 10.15], [6.96, 4.67, 7.95], [8.71, 4.69, 6.16], [5.64, 5.12, 5.48], [1.32, 1.92, 9.24], [8.16, 1.08, 6.84], [10.72, 5.97, 9.95], [0.12, 10.44, 10.82], [1.85, 7.97, 0.09], [1.68, 1.31, 4.71], [8.52, 9.75, 0.75], [7.08, 6.51, 3.57], [8.79, 1.21, 3.65], [1.43, 1.72, 0.97], [0.86, 8.09, 8.4], [4.15, 1.28, 1.97]], "Ti": [[6.03, 6.86, 5.06], [5.68, 7.41, 10.78], [8.83, 7.09, 2.98], [5.99, 3.81, 9.36], [2.49, 0.62, 8.73], [0.11, 9.27, 7.14], [9.28, 6.43, 6.3], [0.01, 1.33, 10.67], [2.61, 6.75, 1.15], [9.97, 1.07, 7.28], [6.97, 1.5, 3.4], [5.09, 1.53, 0.51], [8.5, 2.99, 0.86], [4.24, 8.49, 3.3], [7.03, 6.56, 8.25], [3.88, 4.81, 4.74], [10.64, 4.98, 1.12], [0.79, 10.6, 4.56], [9.18, 10.61, 2.25]]}}, "density": {"method": "The volume that VASP's r²SCAN+rVV10 gave after the learned potential's quench.", "known_error": "It was 4% from the measured density (root mean square) in 45 oxide glasses and dense films.", "g_per_cm3": 5.05}, "thermal_conductivity": {"method": "Calculated by the harmonic theory of Allen and Feldman, in r²SCAN+rVV10 without spin, by our plane-wave PAW DFT code. That relaxed the cell's atoms again at its volume, to 0.003 eV/Å, and found its force constants by perturbation theory, at 500 eV and Γ. They were interpolated to 4×4×4 wavevectors, with the long-ranged forces of the Born charges. A mode's diffusivity sums its couplings to the others by the heat flux, and we gave that sum's delta function a Gaussian's standard deviation of 1.1 meV, which is four spacings of the lower half of the modes. The modes have Bose–Einstein statistics, and the structure is frozen at every temperature. Anharmonicity, the long free paths of sound waves, any electrons' heat and a film's interfaces are left out.", "known_error": "It usually reads low, and it failed its check on films. For about 55 bulk oxide glasses at room temperature, it gave a median 0.8 of the measured value, and 0.65 to 1.1 for eight in ten. About a quarter of those were measured as diffusivities, which we multiplied by our own heat capacities. For 19 oxide and nitride films the median was 0.8 too, but that range was 0.5 to 1.6, and it predicted the changes between one laboratory's films no better than assuming none. In–Zn and In–Ga–Zn oxides read 0.45 to 0.75, and no oxide of Hf or Zr could be checked. Other temperatures are nearly unchecked, and the cold values can be much lower still, as Si₃N₄'s was at 100 K.", "at_300_k_w_per_m_k": 0.929, "along_x_y_and_z_at_300_k_w_per_m_k": [0.958, 0.914, 0.914], "by_temperature_w_per_m_k": {"100 K": 0.435, "150 K": 0.621, "200 K": 0.759, "250 K": 0.858, "300 K": 0.929, "400 K": 1.02, "500 K": 1.07, "600 K": 1.1}}, "dielectric_response": {"method": "Perturbation theory in r²SCAN+rVV10 by our DFT code, on a shifted 2×2×2 mesh, with the ions' part from the harmonic modes at Γ. One soft mode can dominate that part in a cell.", "known_error": "These weren't themselves checked against measurements. In 356 oxide cells both constants were a median 2% above those of a method in VASP, whose static constant erred by about 25% against measured oxides. That one was 1.6 to 1.8 times too high for five of nine films with much La or Zr, and only 0.4 to 0.6 of the four highest measured constants, those of Nb₂O₅, SrTa₂O₆, LaLuO₃ and a bismuth borate.", "electronic_dielectric_constant": 4.68, "static_dielectric_constant": 27.8, "mean_born_charges_e": {"Al": 3.12, "La": 4.38, "O": -2.48, "Ti": 4.69}}, "run_times": ["r²SCAN+rVV10 relaxation, perturbation theory with a field and Allen–Feldman sums in our DFT code (102 atoms): 602 s on 16 vCPUs (AMD EPYC)."]}